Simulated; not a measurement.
{"formula": "Sr2PtRuO6", "space_group": "C2/m", "property": "dielectric response", "method": {"name": "PBEsol+U (U = 3.5 eV on Ru) perturbation theory, at 0 K", "program": "dft", "known_error": "In our tests of PBEsol on magnetic insulators, nearly all with a U, the electronic permittivity was typically 17% above the measured one (17 crystals, whose mean errors ran from 5 to 40%), and the static one typically 15% off, mostly too high, and at worst by about 43% (19, many measured at room temperature), but no tested crystal had a moment on a 4d or 5d metal."}, "notes": ["HSE06, or a U, can also open a gap in a crystal that is really a metal, and an insulator's response then doesn't apply to it.", "The remaining notes are on the crystal's structure and ground state.", "Without a U, r²SCAN can turn an insulating oxide or halide with moments into a metal.", "The magnetic orders were compared without spin–orbit coupling, which is strong on Ru, and can change which is lowest.", "r²SCAN can give a metal moments that are too large, or that the real one lacks, and can choose the wrong order."], "caution": "Some of these results are doubtful; see the notes after them.", "values": {"static_permittivity": null, "electronic_permittivity": null, "ionic_permittivity": null, "refractive_index": null, "principal_refractive_indices": null, "birefringence": null, "reflectance_below_the_gap": null, "electronic_polarisability_Å3_per_formula_unit": null, "static_permittivity_tensor": null, "electronic_permittivity_tensor": null, "born_charges_e": null, "infrared_active_frequencies_cm-1": null, "permittivity_that_each_adds": null, "other_optical_frequencies_cm-1": null, "highest_polar_longitudinal_frequency_cm-1": null}, "structure": {"cell": {"a": 10.792, "b": 5.365, "c": 4.941, "beta": 108.81}, "sites": [["Sr", "4i", 0.2308, 0, 0.7129], ["Pt", "2a", 0, 0, 0], ["Ru", "2d", 0, 0.5, 0.5], ["O", "4i", 0.3267, 0, 0.2339], ["O", "8j", 0.0708, 0.2475, 0.2984]], "relaxed_in": "r²SCAN", "starting_structure": "a calculated one from the Alexandria database"}, "ground_state": {"method": "r²SCAN", "program": "dft", "energy_above_hull_meV_per_atom": 57, "magnetic_order": "ferrimagnetic", "kind_of_order_is_decided_in_this_method": false}, "notes_on_the_results": {"notes": ["No permittivity is given. In r²SCAN the gap is under 0.3 eV, so the crystal was relaxed again in PBEsol+U, with a U of 3.5 eV on Ru. These results are for that crystal, and the structure that is given is the one from which it began. The new cell is 1.5% smaller. In PBEsol+U the crystal has no gap, so it screens a steady field completely.", "The crystal has no gap in r²SCAN, and a separate run found one of 1.10 eV in HSE06. That gap is without spin–orbit coupling, which could narrow or close it.", "The remaining notes are on the crystal's structure and ground state.", "The magnetic order is undecided, since the lowest states are too close to rank with confidence."]}, "run_times": {"this_property": ["PBEsol+U single point, 12 runs (10 atoms, spin-polarised): from 11 s (48 k-points, light settings) to 18 s (75 k-points) on 4 vCPUs (Intel Xeon), summing to 2.8 min.", "PBEsol+U single point (10 atoms, 675 k-points, spin-polarised): 18 s on 16 vCPUs (Intel Xeon).", "PBEsol+U search for the lowest filling of the orbitals, 2 runs (10 atoms, 24 k-points, spin-polarised, light settings): 7 to 8 s each on 4 vCPUs (Intel Xeon).", "PBEsol+U relaxation (10 atoms, 270 k-points, spin-polarised, 7 steps): 22 s on 16 vCPUs (Intel Xeon).", "PBEsol+U single point with band energies, 3 runs (10 atoms, 675 k-points, spin-polarised): from 16 s (bands at 5 k-points) to 55 s (bands at 418 k-points) on 16 vCPUs (Intel Xeon), summing to 91 s.", "Together these used 47 vCPU-minutes."]}}